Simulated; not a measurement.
{"formula": "HfTi2Ir", "space_group": "Immm", "property": "relaxed structure and formation energy", "method": {"name": "r²SCAN", "program": "dft", "known_error": "On alloys and other crystals with few anions or none in our tests, it missed measured formation enthalpies by 0.05 eV per atom and volumes by 1.5% on average. Its competing phases and elements may have used any of our builds. Put on one zero, their energies agreed within 0.13 meV per atom in nine of ten, but about one magnetic run in fifty ended in another state."}, "notes": ["A learned potential took the relaxation's first steps, and DFT finished it. No distortion of lower symmetry was looked for, except any that an order of spins or orbitals brings, so the crystal may be unstable against one.", "The values with spin–orbit coupling rest on a further run, with no atom moved and the spins started along c. All the others leave it out.", "The hull is built from a list of measured and predicted phases of these elements, in the same method. Most of those were relaxed by a learned potential and then loosely by DFT, which in a few left the potential's cell as it was.", "In our tests the cohesive energies of 22 transition metals missed by 0.4 eV per atom on average, and a compound carries its elements' errors in proportion.", "The states at the Fermi level are averaged over about 0.1 eV.", "The formation energy is relative to hcp Hf, ω-Ti (lower in r²SCAN than its usual form) and fcc Ir.", "Our list of phases has no other structure of this formula, so none was compared.", "r²SCAN can give a metal moments that are too large, or that the real one lacks, and can choose the wrong order."], "structure": {"cell": {"a": 3.26, "b": 4.444, "c": 9.446}, "sites": [["Hf", "2a", 0, 0, 0], ["Ti", "4j", 0.5, 0, 0.2669], ["Ir", "2c", 0.5, 0.5, 0]], "relaxed_in": "r²SCAN", "before_relaxation": {"source": "a calculated one from the Alexandria database", "space_group": "Immm", "cell": {"a": 3.22, "b": 4.519, "c": 9.427}, "sites": [["Hf", "2a", 0, 0, 0], ["Ti", "4j", 0.5, 0, 0.2661], ["Ir", "2c", 0.5, 0.5, 0]]}}, "values": {"formation_energy_eV_per_atom": -0.594, "energy_above_hull_meV_per_atom": 39, "cohesive_energy_eV_per_atom": 6.31, "band_gap_eV": 0.0, "states_at_fermi_level_per_eV_per_atom": 0.7, "unenhanced_sommerfeld_coefficient_mJ_per_K2_per_mol_of_atoms": 1.66, "density_g_per_cm3": 11.32, "volume_Å3_per_atom": 17.11, "magnetic_order": "antiferromagnetic", "kind_of_order_is_decided_in_this_method": true, "net_moment_μB_per_formula_unit": 0.0, "formation_energy_with_spin_orbit_eV_per_atom": -0.6, "band_gap_with_spin_orbit_eV": 0.0, "states_at_fermi_level_with_spin_orbit_per_eV_per_atom": 0.71, "dimensions_of_bonding": 3, "is_polar": false, "nearest_neighbours_Å": {"Ti–Ir": 2.74, "Hf–Ir": 2.76}, "neighbours": {"Hf": "4 Ir at 2.76 Å, 8 Ti (4 at 3.00 and 4 at 3.13 Å) and 2 Hf at 3.26 Å", "Ti": "2 Ir at 2.74 Å, 6 Ti (4 at 2.77 and 2 at 3.26 Å) and 4 Hf (2 at 3.00 and 2 at 3.13 Å)", "Ir": "4 Ti at 2.74 Å and 4 Hf at 2.76 Å"}, "shortest_distances_of_other_pairs_Å": {"Ir–Ir": 3.26}, "lowest_mixture_of_other_formulas": [{"formula": "HfTiIr", "space_group": "Pnma", "share_of_atoms": 0.375, "formation_energy_eV_per_atom": -0.833, "structure_is_by_analogy": true}, {"formula": "Hf2Ti3Ir", "space_group": "P6_3/mmc", "share_of_atoms": 0.375, "formation_energy_eV_per_atom": -0.446, "structure_is_by_analogy": true}, {"formula": "Ti3Ir", "space_group": "Pm-3n", "share_of_atoms": 0.25, "formation_energy_eV_per_atom": -0.614, "structure_is_from": "the Materials Project"}], "energy_above_that_mixture_meV_per_atom": 39}, "run_times": {"relaxation_and_ground_state": ["The learned potential PET-MAD, first guess at the structure, which DFT may not use (4 atoms): 13 s on 4 vCPUs (AMD EPYC).", "r²SCAN single point, 10 runs: from 8 s (4 atoms, 480 k-points, light settings) to 34 s (8 atoms, 256 k-points, spin-polarised, light settings) on 4 vCPUs (AMD EPYC), summing to 3.0 min.", "r²SCAN single point, 5 runs (spin-polarised): from 15 s (8 atoms, 288 k-points, light settings) to 51 s (8 atoms, 1,536 k-points) on 16 vCPUs, summing to 3.1 min.", "r²SCAN relaxation, 5 runs (spin-polarised): from 19 s (4 atoms, 540 k-points, 9 steps) to 63 s (8 atoms, 1,536 k-points, 5 steps) on 16 vCPUs (AMD EPYC), summing to 3.2 min.", "r²SCAN single point, 2 runs (spin-polarised, light settings): 52 s (8 atoms, 240 k-points) and 70 s (4 atoms, 480 k-points) on 4 vCPUs (AMD EPYC).", "r²SCAN single point with band energies (8 atoms, 1,536 k-points, bands at 294 k-points, spin-polarised): 53 s on 16 vCPUs (AMD EPYC).", "r²SCAN single point with density of states (8 atoms, 189 k-points, 1,512-point k-mesh for the density of states, spin-polarised): 16 s on 16 vCPUs (AMD EPYC).", "r²SCAN+SOC single point with density of states (8 atoms, 189 k-points, 1,512-point k-mesh for the density of states): 59 s on 16 vCPUs (AMD EPYC).", "Together these used 2.6 vCPU-hours."]}}